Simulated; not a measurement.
{"fragment": "SiCl3I", "formula": "SiCl3I", "face": "C49-TiSi₂(021)", "about": "Part of a network of reactions for the thermal atomic layer deposition of TiSi2 on itself. The slab was cut from the crystal at rev-vdW-DF2's lattice (a = 3.537, b = 13.585, c = 3.572 Å), and is 8.6 Å thick, with its lowest 56% of atoms held and Si outermost. In rev-vdW-DF2 it had the lowest surface energy, by only 0.1%, of 34 endings of 9 low-index faces that aren't polar, each in its smallest cell, at chemical potentials midway between those of the film's equilibria with its two neighbouring solids. In rev-vdW-DF2's tests of this slab with Cl, CO and an adatom, a finer k-mesh than the energies' moved an energy of adsorption by up to 0.010 eV (0.7%), a wider cell (where the site was the same) by 0.01 eV (0.8%), and more held layers by 0.04 eV (3.3%), where the percentages are of those energies' mean size. By rev-vdW-DF2's static energies this ending would take up more Si even at the film's Si-poor limit, so a lone fragment here binds to a face that would probably be partly covered. The solid TiSi2 of a cycle's reactions is the usual form, against which this one's static energy is -0.015 eV an atom in rev-vdW-DF2. The film is taken to be this form of the crystal, though it may grow in another, or be amorphous.", "method": "Plane-wave PAW DFT. rev-vdW-DF2 made the structures and vibrations, from starts that learned potentials proposed, and r²SCAN+rVV10, optB88-vdW and RPBE are single points on those structures. optB88-vdW is close kin to rev-vdW-DF2, so their agreement shows little, and RPBE has no dispersion, so it binds large fragments too weakly. A star marks what is adsorbed. Each fragment is alone in its cell on a clean face, where a film that grows is crowded and rough. Energies are electronic, with no zero-point energy unless they say so. The slab is Ti30Si60, with its lowest 50 atoms held, in a cell of 1.36 nm² by 27.5 Å, with a dipole correction. Its k-mesh is 2×2 shifted for structures and 3×3 for energies, which are extrapolated from a Gaussian smearing of 0.2 eV. Each energy had a search for lower electronic states. rev-vdW-DF2's also tested for a magnet, and the other methods have spin only where it found one. Free molecules and solids were relaxed in rev-vdW-DF2 too, in cells and meshes of their own, and each method has one cutoff for them and the slab. Atoms count as bonded within 1.22 times the sum of their covalent radii plus 0.1 Å, and hollows of different stacking aren't told apart. Wavenumbers are with the slab held still, so by the reduced mass the stretch of a bond to one of its atoms is too low, by up to about half where that atom is much the lighter.", "search": "The learned potential PET-MAD relaxed 112 starts, which were made by bringing the free molecule down onto the face, so a form that lies behind a barrier isn't among them. It then tried 96 changes to the lowest. Another learned potential relaxed 144 more starts. DFT relaxed 5 of the proposed structures.", "known_errors": ["Against 9 binding energies of H, O and small molecules on Ru, Rh and Ir, derived from measurements, the mean absolute error was 0.33 eV (29% of the mean size) in rev-vdW-DF2, 0.49 (43%) in r²SCAN+rVV10, 0.33 (29%) in optB88-vdW and 0.29 (25%) in RPBE. In rev-vdW-DF2, all of them were too strong. RPBE's error is mostly that of NH₃ and two alkanes, which it binds too weakly or not at all. In rev-vdW-DF2, 7 differences between them of over 0.2 eV (0.61 on average) were 25% off, and 100% had the right sign. So rev-vdW-DF2 missed our pass mark (0.2 eV and 25%, with differences under 50% off and 85% right in sign). Trends between faces are barely tested. No measured case had a halogen, a precursor or a large ligand, or was on Mo or a compound.", "A random 75 early fragments were searched again, about three times as hard and from another seed. In rev-vdW-DF2 that found a state over 0.1 eV lower (3% of a mean formation energy) in 6 of them, by at most 0.8 eV. The larger ones among them had had about 50 to 65 starts on PET-MAD, where later ones have 112."], "adsorption_energy_eV": {"reaction": "SiCl3I(g) → SiCl3I*", "rev-vdW-DF2": -0.43, "r²SCAN+rVV10": -0.44, "optB88-vdW": -0.55, "RPBE": 0.23, "range": "0.78 eV, 189% of their mean size (0.12 eV without RPBE)", "signs": "differ, but only by RPBE's"}, "formation_energy_eV": {"reaction": "3 HCl(g) + SiH4(g) + HI(g) → SiCl3I* + 4 H2(g)", "rev-vdW-DF2": -3.43, "r²SCAN+rVV10": -3.58, "optB88-vdW": -3.64, "RPBE": -2.38, "range": "1.26 eV, 39% of their mean size (0.21 eV without RPBE)", "signs": "agree"}, "desorption": {"about": "Whole, by detailed balance with an ideal gas, assuming that every collision sticks with no barrier, on 15 sites a nm². It may react sooner. The adsorbate's atoms vibrate harmonically on a rigid slab, with imaginary modes and those under 50 cm⁻¹ raised to that, which understates the entropy of what is loosely bound.", "°C": [200, 300, 400], "rev-vdW-DF2_zero_point_change_on_adsorbing_eV": 0.02, "free_energy_of_adsorption_at_10_Pa_eV": {"rev-vdW-DF2": [0.85, 1.1, 1.35], "r²SCAN+rVV10": [0.85, 1.1, 1.35], "optB88-vdW": [0.73, 0.99, 1.24]}, "log10_rate_constant_per_s": {"rev-vdW-DF2": [12.8, 13.4, 13.7], "r²SCAN+rVV10": [12.7, 13.3, 13.7], "optB88-vdW": [11.5, 12.3, 12.9], "range": [1.3, 1.1, 0.8]}, "unbound_at_this_structure_or_too_weakly_bound_for_a_rate_in": ["RPBE"]}, "in_rev-vdW-DF2": {"bonded": "no bond to the slab", "bonds_to_the_slab_Å": "none, and the nearest contact is 3.79 Å", "own_bonds_Å": {"Cl1–Si2": 2.04, "Si2–Cl3": 2.04, "Si2–Cl4": 2.05, "Si2–I5": 2.44}, "bader_charge_e": -0.04, "bader_charges_e": {"Cl1": -0.71, "Si2": 2.58, "Cl3": -0.73, "Cl4": -0.73, "I5": -0.44}, "work_function_eV": {"clean": 4.95, "with_it": 4.92}, "largest_move_of_a_slab_atom_Å": 0.03, "wavenumbers_cm-1": "3 9 12 22 24 31 109 112 155 180 184 310 487 563 576", "structure_Å": "Cl1 0.00 0.00 5.91; Si2 -0.08 0.10 3.87; Cl3 1.76 0.60 3.15; Cl4 -0.59 -1.75 3.14; I5 -1.73 1.75 3.16"}, "run_times": ["a search for a fragment's poses with the learned potential PET-MAD (95 atoms): 560 s on 16 vCPUs (Intel Xeon).", "relaxations with a learned potential, and not DFT (95 atoms): 14 s on one shared H100.", "rev-vdW-DF2 relaxation of a slab, 6 runs (90 to 95 atoms): 52 to 245 s each on 16 vCPUs (AMD EPYC, Intel Xeon).", "rev-vdW-DF2 single point on a slab, with a search for lower electronic states, 3 runs (90 to 95 atoms): 22 to 345 s each on 16 vCPUs (AMD EPYC).", "r²SCAN+rVV10 single point on a slab, with a search for lower electronic states, 2 runs (90 to 95 atoms): 124 to 174 s each on 16 vCPUs (AMD EPYC).", "optB88-vdW single point on a slab, with a search for lower electronic states, 2 runs (90 to 95 atoms): 68 to 81 s each on 16 vCPUs (AMD EPYC, Intel Xeon).", "RPBE single point on a slab, with a search for lower electronic states, 2 runs (90 to 95 atoms): 38 to 53 s each on 16 vCPUs (AMD EPYC).", "rev-vdW-DF2 force constants of an adsorbate by finite differences in the DFT code (95 atoms): 558 s on 16 vCPUs (AMD EPYC)."]}